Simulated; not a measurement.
{"formula": "V3Ir2Ga3", "space_group": "P-62m", "property": "orbital make-up of the electronic states", "method": {"name": "r²SCAN, with Löwdin's projections of the states", "program": "our DFT code", "known_error": "In our tests on 61 crystals, our DFT code and VASP agreed within 0.05 eV on a centre and 1 point on a share nine times in ten, but another choice of orbitals often changes a share by 10 to 60% of itself, and typically moves a centre by 0.1 eV, or by 0.3 for an early metal's d and 0.7 for a metal's p."}, "notes": ["Our DFT code projects the states on free atoms' orbitals, made orthogonal by Löwdin's method, and our own script averages over energy, so counts and shares are approximate.", "A shell's centre is the mean energy of the middle 80% of its filled states, over all its element's atoms, and its marks are the means around their 10% and 90% points. Its count includes its share of the bonds, so a formally empty shell has one too.", "Energies are from the Fermi level, and states are counted down to −12 eV, or −17 for V 3d, Ga 4s and Ga 4p. A shell may have gaps between its marks, so its centre is a mean and needn't be a level. Weight in a distant band can pull a mark far out, and the centre too.", "Densities of states are of both spins, and are converged to about 5%, except beside narrow peaks and in dips. Those at the Fermi level are averaged over about 0.1 eV, so beside a steep edge they take in its tail.", "The rest of the states lies in shells that aren't named, such as most elements' outer s, or in no orbital, as between the atoms. Most metals' empty p shells aren't projected on, so their neighbours' counts and shares take in part of that weight.", "These states are calculated without spin–orbit coupling, which would split Ir 5d.", "The remaining notes are on the crystal's structure and ground state.", "r²SCAN can give a metal moments that are too large, or that the real one lacks, and can choose the wrong order."], "values": {"filled_shells": {"V 3d": {"electrons_per_atom": 3.9, "centre_eV": -1.97, "lower_mark_eV": -5.0, "upper_mark_eV": -0.3}, "Ir 5d": {"electrons_per_atom": 7.9, "centre_eV": -3.56, "lower_mark_eV": -5.4, "upper_mark_eV": -1.5}, "Ga 4s": {"electrons_per_atom": 1.1, "centre_eV": -6.79, "lower_mark_eV": -9.7, "upper_mark_eV": -2.3}, "Ga 4p": {"electrons_per_atom": 2.3, "centre_eV": -3.6, "lower_mark_eV": -7.8, "upper_mark_eV": -0.7}}, "states_at_the_fermi_level_per_eV_per_atom": 0.59, "mean_states_per_eV_per_atom_in_ranges_from_the_fermi_level": {"−1.5 to 0 eV": 0.76, "−0.3 to 0 eV": 0.67, "0 to 0.3 eV": 0.61, "0 to 1.5 eV": 0.75}, "shares_at_the_fermi_level_percent": {"V 3d": 68, "Ir 5d": 16, "Ga 4p": 10, "Ga 4s": 1, "the rest": 5}, "states_at_the_fermi_level_per_eV_per_atom_of_its_element": {"V 3d": 1.07, "Ir 5d": 0.38, "Ga 4s": 0.017, "Ga 4p": 0.16}}, "structure": {"cell": {"a": 7.011, "c": 2.745}, "sites": [["V", "3f", 0.3788, 0, 0], ["Ir", "2d", "1/3", "2/3", 0.5], ["Ga", "3g", 0.758, 0, 0.5]], "relaxed_in": "r²SCAN", "starting_structure": "a calculated one from the Alexandria database"}, "ground_state": {"method": "r²SCAN", "program": "our DFT code", "energy_above_hull_meV_per_atom": 89, "magnetic_order": "antiferromagnetic"}, "notes_on_the_results": {"notes": ["Within 1.5 eV of the Fermi level the density of states, per eV and atom and averaged over about 0.1 eV, is highest (1.34) at +1.30 eV. Within 1.5 eV of the Fermi level it is lowest (0.37) at +0.80 eV."]}, "run_times": {"this_property": ["Our DFT code, r²SCAN single point with density of states (16 atoms, 252 k-points, 1,452-point k-mesh for the density of states, spin-polarised): 4.5 min on 16 vCPUs (Intel Xeon)."]}}